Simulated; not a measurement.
{"formula": "ZrSe2S", "space_group": "P2_1/m", "property": "spin–orbit splittings at the band edges", "method": {"name": "r²SCAN with spin–orbit coupling", "program": "dft", "known_error": "In our tests on 11 semiconductors with no atom heavier than tellurium, r²SCAN's split-off energies were typically 5% under the measured ones (in Carrier and Wei, arXiv:cond-mat/0403409), while its gaps are usually too narrow, and its spin splittings have had only one test against measurement (Sakano et al., arXiv:1205.3005)."}, "notes": ["The bands, and so the gap, were made self-consistent with spin–orbit coupling, with no atom moved.", "The crystal has an inversion, which with time reversal keeps every level twofold, so no band's spins are split.", "Coordinates of k are in the reciprocal axes of the conventional cell."], "caution": "The crystal's structure or ground state is in some doubt; see the notes after the results.", "structure": {"cell": {"a": 5.348, "b": 3.731, "c": 9.308, "beta": 97.83}, "sites": [["Zr", "2e", 0.2093, 0.25, 0.3384], ["Se", "2e", 0.6317, 0.25, 0.8476], ["Se", "2e", 0.7345, 0.25, 0.4441], ["S", "2e", 0.0372, 0.25, 0.8178]], "relaxed_in": "r²SCAN+rVV10", "starting_structure": "a calculated one from the Open Quantum Materials Database"}, "values": {"r²SCAN_gap_without_the_coupling_eV": 0.81, "r²SCAN_gap_with_the_coupling_eV": 0.76, "valence_top_at": "Γ", "conduction_bottom_at": "zone-boundary point k = (0.5, 0, 0)", "valence_spin_splitting_meV": 0, "valence_spin_splitting_coefficient_α_eV_Å": 0, "conduction_spin_splitting_meV": 0, "conduction_spin_splitting_coefficient_α_eV_Å": 0}, "ground_state": {"method": "r²SCAN+rVV10", "program": "dft", "energy_above_hull_meV_per_atom": 40, "magnetic_order": "none"}, "notes_on_the_results": {"notes": ["Without the coupling, neither edge is a threefold level that lies clear of the other bands, so no split-off energy is given.", "The remaining notes are on the crystal's structure and ground state.", "The crystal lies 40 meV per atom above another structure of this formula, one from OQMD in space group P2_1/m too but with its atoms arranged differently.", "At its size, the gap in r²SCAN+rVV10 is typically 20 to 40% too narrow, by our tests, and can be under half the real one."]}, "run_times": {"this_property": ["r²SCAN single point, 2 runs (8 atoms): 11 s (48 k-points) and 15 s (210 k-points) on 4 vCPUs (AMD EPYC).", "r²SCAN single point with band energies (8 atoms, 126 k-points, bands at 191 k-points): 10 s on 16 vCPUs (AMD EPYC).", "r²SCAN single point with band energies (8 atoms, 126 k-points, bands at 22 k-points): 12 s on 4 vCPUs (AMD EPYC).", "r²SCAN+SOC single point with band energies (8 atoms, 80 k-points, with a search for the band edges over many further k-points): 15 s on 16 vCPUs (AMD EPYC).", "Together these used 9.2 vCPU-minutes."]}}